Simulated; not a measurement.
{"formula": "Ba2V2O7", "space_group": "P-1", "property": "surface energy and band edges", "of": {"face": "(0 1 0)", "termination": "O, with VO at 0.29 Å beneath it as cut"}, "method": {"name": "r²SCAN on a slab, with HSE06 for the band edges that are marked so", "program": "dft", "known_error": "In our tests on ten faces, ionisation energies were on average 0.4 eV off in HSE06 and 0.8 in r²SCAN, and up to 1.1 and 1.7 too low (MgO), and seven faces' affinities 0.3 and 0.4 eV off on average, and up to 0.9 and 1.2; the surface energy is untested."}, "notes": ["The band edges are the crystal's own, and leave out the face's states in the gap.", "The cut breaks 10.1 Ba–O (2.79 to 3.00 Å) and 2.0 V–O (1.67 Å) bonds per nm², for the two new faces together.", "The slab is bare and stoichiometric. A learned potential (PET-OMat) chose its cut and starting positions, from which r²SCAN relaxed it, with its middle held. A reconstruction may have been missed.", "The remaining notes are on the crystal's structure and ground state.", "In our tests on thirteen oxides of pentavalent V, the gap in r²SCAN was from 13% narrower than the measured one to 30% wider, and more often wider."], "caution": "Some of these results are doubtful; see the notes after them.", "values": {"surface_energy_J_per_m2": 0.4, "ionisation_energy_eV": 7.15, "electron_affinity_eV": 3.23, "ionisation_energy_hse06_eV": 7.9, "electron_affinity_hse06_eV": 2.75, "gap_at_face_eV": 3.56, "filled_surface_states_above_valence_top_eV": 0.36, "tensile_surface_stress_averaged_over_directions_N_per_m": 0.7, "outer_atoms_move_out_from_slab_middle_A": {"O": 0.58}}, "structure": {"cell": {"a": 7.336, "b": 7.344, "c": 13.572, "alpha": 80.76, "beta": 87.63, "gamma": 89.63}, "sites": [["Ba", "2i", 0.0862, 0.3308, 0.1575], ["Ba", "2i", 0.2289, 0.741, 0.3449], ["Ba", "2i", 0.3304, 0.2844, 0.8581], ["Ba", "2i", 0.3605, 0.8702, 0.6417], ["V", "2i", 0.1575, 0.8092, 0.0841], ["V", "2i", 0.1719, 0.1961, 0.4134], ["V", "2i", 0.2301, 0.401, 0.6035], ["V", "2i", 0.4331, 0.8027, 0.8943], ["O", "2i", 0.0049, 0.3233, 0.9541], ["O", "2i", 0.0076, 0.1195, 0.3478], ["O", "2i", 0.0563, 0.9516, 0.1535], ["O", "2i", 0.091, 0.2854, 0.5248], ["O", "2i", 0.0937, 0.4421, 0.7008], ["O", "2i", 0.2911, 0.6627, 0.1585], ["O", "2i", 0.2951, 0.3525, 0.3357], ["O", "2i", 0.2977, 0.9229, 0.9782], ["O", "2i", 0.2992, 0.6676, 0.8362], ["O", "2i", 0.3145, 0.0166, 0.4474], ["O", "2i", 0.3133, 0.5977, 0.5392], ["O", "2i", 0.3974, 0.2601, 0.6536], ["O", "2i", 0.3973, 0.3172, 0.0476], ["O", "2i", 0.4801, 0.033, 0.1957]], "relaxed_in": "r²SCAN", "starting_structure": "a calculated one from the Materials Project", "slab": {"atoms": 132, "thickness_A": 21.7, "surface_cell": {"a": 7.34, "b": 13.57, "gamma": 92.4}}}, "ground_state": {"method": "r²SCAN", "program": "dft", "energy_above_hull_meV_per_atom": 0, "magnetic_order": "none"}, "notes_on_the_results": {"notes": ["Relaxing forms new V–O bonds of 1.69 Å in place of severed ones.", "It moves O atoms by up to 2.1 Å, so the values are of a face that has rearranged, and may no longer end as it was cut.", "Another cut of this face gives 0.41 J/m².", "The remaining notes are on the crystal's structure and ground state.", "Learned potentials relaxed some other structures of this formula and put them higher, and DFT didn't calculate them, so one may still be lower."]}, "run_times": {"this_property": ["The learned potential PET-OMat, first guess at the structure, which DFT may not use (44 atoms): 12 s on 4 vCPUs (Intel Xeon).", "The learned potential PET-OMat, screening and relaxations of candidate slabs, 4 runs: from 4.8 min (at most 128 atoms, 1 face) to 17 min (at most 128 atoms, 10 faces) on 16 vCPUs (AMD EPYC), summing to 41 min.", "r²SCAN relaxation in a fixed cell, 8 runs (cell with vacuum): from 24 s (44 atoms, 9 k-points, 5 steps) to 2.0 min (132 atoms, 6 k-points, 7 steps) on 16 vCPUs (AMD EPYC), summing to 11 min.", "r²SCAN single point, 16 runs: from 11 s (44 atoms, 18 k-points) to 71 s (132 atoms, 6 k-points, cell with vacuum) on 16 vCPUs, summing to 9.8 min.", "r²SCAN single point with band energies, 6 runs: from 9 s (44 atoms, 12 k-points, bands at 1 k-point) to 2.7 min (132 atoms, 6 k-points, bands at 17 k-points, cell with vacuum) on 16 vCPUs (AMD EPYC), summing to 9.8 min.", "HSE06 single point with band energies (44 atoms, 8 k-points, bands at 4 k-points): 48 s on 32 vCPUs (AMD EPYC).", "HSE06 single point, 3 runs (88 atoms, 2 k-points, cell with vacuum): 30 to 31 min each on 32 vCPUs (AMD EPYC), summing to 91 min.", "HSE06 single point (44 atoms, 4 k-points, cell with vacuum): 9.6 min on 16 vCPUs (AMD EPYC).", "Together these used 70 vCPU-hours.", "These runs were for 4 cuts of its faces together."]}}